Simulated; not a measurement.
{"series": "XPS lines: the N vacancy in a stack of Si₃N₄ on the polar faces of GaN, by its depth at interface 2, the N face, (000-1), of GaN under Si₃N₄", "what_changes": "its depth. The atom with the hole differs too, as each member says", "about": "These values are gathered from the members' own records, and the series may have further members that aren't given here. A pair of members is compared in the methods that have both. The methods disagree on it if two put it in opposite orders, each by more than any stated margin, and it's otherwise too close to tell if one is within that margin. Signs are counted likewise. A percentage is null where the mean size is within the margin. Agreement between methods doesn't show that they're right.", "quantities": [{"quantity": "the change that the defect makes in an atom's N 1s binding energy, in eV, with the defect in charge +3", "methods_and_checks": ["XPS binding energies by ΔSCF in VASP 6.6.1, with plane waves to 420 eV and PAW potentials, in the screened hybrid HSE06, the meta-GGA r²SCAN and the GGA PBEsol, each self-consistent. A binding energy is the total energy with one core electron taken from one atom, less the ground state's, with the atoms held. The valence electrons relax about the hole. The hole is spherical and has no spin, and the other core electrons are frozen, so there are no multiplets, spin–orbit splittings, satellites or widths. The structures were relaxed beforehand in our DFT code's HSE06. The runs have the one k-point (¼, ¼, ¼). The electron leaves the cell, and the hole's periodic images are removed by this study's own solution of Komsa and Pasquarello's model, with the layers' calculated optical permittivities. That leaves a lone hole at its nearest interface, with the thick layer on each side going on for ever, and with any layer of under 8.5 Å between them as it is. No layer has free carriers. The defect has the lowest form that a search found near its site, from starts that were built by rule or proposed by learned potentials. It's named as it was built, and its bonds show what it became. Only a few of the added and near atoms have a hole. Most near ones were picked for a bond to an added atom or for the largest change of their potential in our DFT code, so they aren't typical. Each charge has the spin that a search for lower electronic states found in our DFT code, and keeps it with the hole. Of the charges that stayed at the defect, those given are up to three that HSE06 has lowest as the Fermi level crosses the gap of GaN, with the one at its top, and the neutral one of a bare O vacancy. None under −4 was tried, and those over +4 only for some impurities and added protons. The defect's own images are removed by that model too, with static permittivities, and its cell is lined up with the clean stack at the far atoms. Each binding energy is calculated as a difference from the same line in a gas, and put on an absolute scale by the measured N 1s at 405.56 eV in NH₃ (as given in Huang, J. Chem. Theory Comput., 20, 7990, 2024). A shift uses no measured value. The valence edge of GaN is its bulk's, at the layer's middle in the clean stack, in each functional's own bands, and a crystal's includes spin–orbit coupling. Its distance from this cell's last filled level is our DFT code's, with r²SCAN's for PBEsol. A measurement from the Fermi level is higher by that level's height over the edge. Against measurements, this study's HSE06 values (r²SCAN's at metals) were off on average by 0.32 eV (28.4%) in 55 shifts of atoms at interfaces or defects (with the right sign in 50 of the 51 of 0.3 eV or more), 0.33 eV (12.1%) in 16 shifts between layers (with the right sign in 16 of the 16 of 0.3 eV or more) and 0.42 eV (42% of a typical shift of 1 eV) in 38 lines counted from another element's or from a metal's Fermi level. Our marks are 25% with nine right signs in ten for each of the first two groups, and 0.5 eV for the third. By those, the first misses. Without GeO₂'s values, whose miss led us to change Ge's PAW file, the first group was 0.29 eV (26.6%) off, and the first misses. 49 more measured values have no calculated one. A measured peak's assignment to a bonding is itself often inferred, and some were measured on another shell, as Ga's and Ge's 3d. As a test of the frozen core, HSE06's shifts between gas molecules were set against all-electron ΔSCF in PySCF: N 1s was, on average over 5 shifts, 0.07 eV (2%) off. Each value is one atom's, in one small model, and atoms of one bonding differ by a few tenths of an eV in a glass. The core is frozen but for the hole."], "members": [{"member": "a vacancy of N (built at N245), 5.3 Å into the amorphous Si₃N₄ from interface 2: N175, 3.2 Å from the defect's centre, with bonds to two Si and one H", "note": "With the defect in charge +3, 5 bonds beyond the defect's own atoms have formed or broken, so the changes include a rearrangement of the stack.", "PBEsol": 0.5}, {"member": "a vacancy of N (built at N245), 5.3 Å into the amorphous Si₃N₄ from interface 2: N269, 3.4 Å from the defect's centre, with bonds to four Si", "note": "With the defect in charge +3, 5 bonds beyond the defect's own atoms have formed or broken, so the changes include a rearrangement of the stack."}, {"member": "a vacancy of N (built at N268), 4.0 Å into the amorphous Si₃N₄ from interface 2: N250, 2.1 Å from the defect's centre, with bonds to four Si", "HSE06": 2.86, "r²SCAN": 2.79, "PBEsol": 2.62}, {"member": "a vacancy of N (built at N40), 3.3 Å into the GaN from interface 2: N7, 2.7 Å from the defect's centre, with bonds to three Ga", "HSE06": 1.64, "r²SCAN": 1.58, "PBEsol": 1.49}]}, {"quantity": "the change that the defect makes in an atom's N 1s binding energy, in eV, with the defect in charge +1", "methods_and_checks": ["XPS binding energies by ΔSCF in VASP 6.6.1, with plane waves to 420 eV and PAW potentials, in the screened hybrid HSE06, the meta-GGA r²SCAN and the GGA PBEsol, each self-consistent. A binding energy is the total energy with one core electron taken from one atom, less the ground state's, with the atoms held. The valence electrons relax about the hole. The hole is spherical and has no spin, and the other core electrons are frozen, so there are no multiplets, spin–orbit splittings, satellites or widths. The structures were relaxed beforehand in our DFT code's HSE06. The runs have the one k-point (¼, ¼, ¼). The electron leaves the cell, and the hole's periodic images are removed by this study's own solution of Komsa and Pasquarello's model, with the layers' calculated optical permittivities. That leaves a lone hole at its nearest interface, with the thick layer on each side going on for ever, and with any layer of under 8.5 Å between them as it is. No layer has free carriers. The defect has the lowest form that a search found near its site, from starts that were built by rule or proposed by learned potentials. It's named as it was built, and its bonds show what it became. Only a few of the added and near atoms have a hole. Most near ones were picked for a bond to an added atom or for the largest change of their potential in our DFT code, so they aren't typical. Each charge has the spin that a search for lower electronic states found in our DFT code, and keeps it with the hole. Of the charges that stayed at the defect, those given are up to three that HSE06 has lowest as the Fermi level crosses the gap of GaN, with the one at its top, and the neutral one of a bare O vacancy. None under −4 was tried, and those over +4 only for some impurities and added protons. The defect's own images are removed by that model too, with static permittivities, and its cell is lined up with the clean stack at the far atoms. Each binding energy is calculated as a difference from the same line in a gas, and put on an absolute scale by the measured N 1s at 405.56 eV in NH₃ (as given in Huang, J. Chem. Theory Comput., 20, 7990, 2024). A shift uses no measured value. The valence edge of GaN is its bulk's, at the layer's middle in the clean stack, in each functional's own bands, and a crystal's includes spin–orbit coupling. Its distance from this cell's last filled level is our DFT code's, with r²SCAN's for PBEsol. A measurement from the Fermi level is higher by that level's height over the edge. Against measurements, this study's HSE06 values (r²SCAN's at metals) were off on average by 0.32 eV (28.4%) in 55 shifts of atoms at interfaces or defects (with the right sign in 50 of the 51 of 0.3 eV or more), 0.33 eV (12.1%) in 16 shifts between layers (with the right sign in 16 of the 16 of 0.3 eV or more) and 0.42 eV (42% of a typical shift of 1 eV) in 38 lines counted from another element's or from a metal's Fermi level. Our marks are 25% with nine right signs in ten for each of the first two groups, and 0.5 eV for the third. By those, the first misses. Without GeO₂'s values, whose miss led us to change Ge's PAW file, the first group was 0.29 eV (26.6%) off, and the first misses. 49 more measured values have no calculated one. A measured peak's assignment to a bonding is itself often inferred, and some were measured on another shell, as Ga's and Ge's 3d. As a test of the frozen core, HSE06's shifts between gas molecules were set against all-electron ΔSCF in PySCF: N 1s was, on average over 5 shifts, 0.07 eV (2%) off. Each value is one atom's, in one small model, and atoms of one bonding differ by a few tenths of an eV in a glass. The core is frozen but for the hole."], "members": [{"member": "a vacancy of N (built at N245), 5.3 Å into the amorphous Si₃N₄ from interface 2: N175, 3.3 Å from the defect's centre, with bonds to two Si", "note": "With the defect in charge +1, Si233 lies 1.6 Å from its own site in the clean stack; the stack's own bond N175–H176 has broken; 7 bonds beyond the defect's own atoms have formed or broken, so the changes include a rearrangement of the stack.", "HSE06": -2.13, "r²SCAN": -2.08, "PBEsol": -1.92}, {"member": "a vacancy of N (built at N245), 5.3 Å into the amorphous Si₃N₄ from interface 2: N269, 3.2 Å from the defect's centre, with bonds to four Si", "note": "With the defect in charge +1, Si233 lies 1.6 Å from its own site in the clean stack; the stack's own bond N175–H176 has broken; 7 bonds beyond the defect's own atoms have formed or broken, so the changes include a rearrangement of the stack.", "HSE06": 1.73, "r²SCAN": 1.67, "PBEsol": 1.58}, {"member": "a vacancy of N (built at N268), 4.0 Å into the amorphous Si₃N₄ from interface 2: N250, 2.1 Å from the defect's centre, with bonds to four Si", "HSE06": 1.94, "r²SCAN": 1.88, "PBEsol": 1.76}, {"member": "a vacancy of N (built at N40), 3.3 Å into the GaN from interface 2: N7, 3.0 Å from the defect's centre, with bonds to three Ga", "HSE06": 0.74, "r²SCAN": 0.72, "PBEsol": 0.67}], "agreement": {"margin": 0.1, "all methods": {"on_each_member's_sign": {"agree": 4, "disagree": 0}, "on_each_pair's_order": {"agree": 6, "disagree": 0}}, "r²SCAN against HSE06": {"on_each_member's_sign": {"agree": 4, "disagree": 0}, "on_each_pair's_order": {"agree": 6, "disagree": 0}, "mean_difference": -0.0225, "mean_absolute_difference_as_percent_of_the_mean_size": 2.9, "mean_absolute_difference_in_changes_between_members_as_percent_of_their_mean_size": 2.8}, "PBEsol against HSE06": {"on_each_member's_sign": {"agree": 4, "disagree": 0}, "on_each_pair's_order": {"agree": 6, "disagree": 0}, "mean_difference": -0.0475, "mean_absolute_difference_as_percent_of_the_mean_size": 9.3, "mean_absolute_difference_in_changes_between_members_as_percent_of_their_mean_size": 9.5}}}, {"quantity": "the change that the defect makes in an atom's N 1s binding energy, in eV, with the defect in charge −1", "methods_and_checks": ["XPS binding energies by ΔSCF in VASP 6.6.1, with plane waves to 420 eV and PAW potentials, in the screened hybrid HSE06, the meta-GGA r²SCAN and the GGA PBEsol, each self-consistent. A binding energy is the total energy with one core electron taken from one atom, less the ground state's, with the atoms held. The valence electrons relax about the hole. The hole is spherical and has no spin, and the other core electrons are frozen, so there are no multiplets, spin–orbit splittings, satellites or widths. The structures were relaxed beforehand in our DFT code's HSE06. The runs have the one k-point (¼, ¼, ¼). The electron leaves the cell, and the hole's periodic images are removed by this study's own solution of Komsa and Pasquarello's model, with the layers' calculated optical permittivities. That leaves a lone hole at its nearest interface, with the thick layer on each side going on for ever, and with any layer of under 8.5 Å between them as it is. No layer has free carriers. The defect has the lowest form that a search found near its site, from starts that were built by rule or proposed by learned potentials. It's named as it was built, and its bonds show what it became. Only a few of the added and near atoms have a hole. Most near ones were picked for a bond to an added atom or for the largest change of their potential in our DFT code, so they aren't typical. Each charge has the spin that a search for lower electronic states found in our DFT code, and keeps it with the hole. Of the charges that stayed at the defect, those given are up to three that HSE06 has lowest as the Fermi level crosses the gap of GaN, with the one at its top, and the neutral one of a bare O vacancy. None under −4 was tried, and those over +4 only for some impurities and added protons. The defect's own images are removed by that model too, with static permittivities, and its cell is lined up with the clean stack at the far atoms. Each binding energy is calculated as a difference from the same line in a gas, and put on an absolute scale by the measured N 1s at 405.56 eV in NH₃ (as given in Huang, J. Chem. Theory Comput., 20, 7990, 2024). A shift uses no measured value. The valence edge of GaN is its bulk's, at the layer's middle in the clean stack, in each functional's own bands, and a crystal's includes spin–orbit coupling. Its distance from this cell's last filled level is our DFT code's, with r²SCAN's for PBEsol. A measurement from the Fermi level is higher by that level's height over the edge. Against measurements, this study's HSE06 values (r²SCAN's at metals) were off on average by 0.32 eV (28.4%) in 55 shifts of atoms at interfaces or defects (with the right sign in 50 of the 51 of 0.3 eV or more), 0.33 eV (12.1%) in 16 shifts between layers (with the right sign in 16 of the 16 of 0.3 eV or more) and 0.42 eV (42% of a typical shift of 1 eV) in 38 lines counted from another element's or from a metal's Fermi level. Our marks are 25% with nine right signs in ten for each of the first two groups, and 0.5 eV for the third. By those, the first misses. Without GeO₂'s values, whose miss led us to change Ge's PAW file, the first group was 0.29 eV (26.6%) off, and the first misses. 49 more measured values have no calculated one. A measured peak's assignment to a bonding is itself often inferred, and some were measured on another shell, as Ga's and Ge's 3d. As a test of the frozen core, HSE06's shifts between gas molecules were set against all-electron ΔSCF in PySCF: N 1s was, on average over 5 shifts, 0.07 eV (2%) off. Each value is one atom's, in one small model, and atoms of one bonding differ by a few tenths of an eV in a glass. The core is frozen but for the hole."], "members": [{"member": "a vacancy of N (built at N245), 5.3 Å into the amorphous Si₃N₄ from interface 2: N175, 3.5 Å from the defect's centre, with bonds to two Si and one H", "HSE06": -0.73, "r²SCAN": -0.71, "PBEsol": -0.68}, {"member": "a vacancy of N (built at N245), 5.3 Å into the amorphous Si₃N₄ from interface 2: N269, 3.5 Å from the defect's centre, with bonds to three Si", "HSE06": -0.35, "r²SCAN": -0.35, "PBEsol": -0.32}, {"member": "a vacancy of N (built at N268), 4.0 Å into the amorphous Si₃N₄ from interface 2: N250, 2.3 Å from the defect's centre, with bonds to three Si", "note": "With the defect in charge −1, the stack's own bond N179–H180 has broken.", "HSE06": -0.49, "r²SCAN": -0.49, "PBEsol": -0.49}, {"member": "a vacancy of N (built at N40), 3.3 Å into the GaN from interface 2: N7, 2.9 Å from the defect's centre, with bonds to three Ga", "HSE06": -0.51, "r²SCAN": -0.5, "PBEsol": -0.47}], "agreement": {"margin": 0.1, "all methods": {"on_each_member's_sign": {"agree": 4, "disagree": 0}, "on_each_pair's_order": {"agree": 5, "disagree": 0, "too_close_to_tell": 1}}, "r²SCAN against HSE06": {"on_each_member's_sign": {"agree": 4, "disagree": 0}, "on_each_pair's_order": {"agree": 5, "disagree": 0, "too_close_to_tell": 1}, "mean_difference": 0.0075, "mean_absolute_difference_as_percent_of_the_mean_size": 1.4, "mean_absolute_difference_in_changes_between_members_as_percent_of_their_mean_size": 6.0}, "PBEsol against HSE06": {"on_each_member's_sign": {"agree": 4, "disagree": 0}, "on_each_pair's_order": {"agree": 5, "disagree": 0, "too_close_to_tell": 1}, "mean_difference": 0.03, "mean_absolute_difference_as_percent_of_the_mean_size": 5.8, "mean_absolute_difference_in_changes_between_members_as_percent_of_their_mean_size": 13.8}}}, {"quantity": "the change that the defect makes in an atom's Si 2p binding energy, in eV, with the defect in charge −1", "methods_and_checks": ["XPS binding energies by ΔSCF in VASP 6.6.1, with plane waves to 420 eV and PAW potentials, in the screened hybrid HSE06, the meta-GGA r²SCAN and the GGA PBEsol, each self-consistent. A binding energy is the total energy with one core electron taken from one atom, less the ground state's, with the atoms held. The valence electrons relax about the hole. The hole is spherical and has no spin, and the other core electrons are frozen, so there are no multiplets, spin–orbit splittings, satellites or widths. The structures were relaxed beforehand in our DFT code's HSE06. The runs have the one k-point (¼, ¼, ¼). The electron leaves the cell, and the hole's periodic images are removed by this study's own solution of Komsa and Pasquarello's model, with the layers' calculated optical permittivities. That leaves a lone hole at its nearest interface, with the thick layer on each side going on for ever, and with any layer of under 8.5 Å between them as it is. No layer has free carriers. The defect has the lowest form that a search found near its site, from starts that were built by rule or proposed by learned potentials. It's named as it was built, and its bonds show what it became. Only a few of the added and near atoms have a hole. Most near ones were picked for a bond to an added atom or for the largest change of their potential in our DFT code, so they aren't typical. Each charge has the spin that a search for lower electronic states found in our DFT code, and keeps it with the hole. Of the charges that stayed at the defect, those given are up to three that HSE06 has lowest as the Fermi level crosses the gap of GaN, with the one at its top, and the neutral one of a bare O vacancy. None under −4 was tried, and those over +4 only for some impurities and added protons. The defect's own images are removed by that model too, with static permittivities, and its cell is lined up with the clean stack at the far atoms. Each binding energy is calculated as a difference from the same line in a gas, and put on an absolute scale by the measured Si 2p at 107.3 eV in SiH₄ (as given in Ozaki, arXiv:1607.05544, 2016). A shift uses no measured value. The valence edge of GaN is its bulk's, at the layer's middle in the clean stack, in each functional's own bands, and a crystal's includes spin–orbit coupling. Its distance from this cell's last filled level is our DFT code's, with r²SCAN's for PBEsol. A measurement from the Fermi level is higher by that level's height over the edge. Against measurements, this study's HSE06 values (r²SCAN's at metals) were off on average by 0.32 eV (28.4%) in 55 shifts of atoms at interfaces or defects (with the right sign in 50 of the 51 of 0.3 eV or more), 0.33 eV (12.1%) in 16 shifts between layers (with the right sign in 16 of the 16 of 0.3 eV or more) and 0.42 eV (42% of a typical shift of 1 eV) in 38 lines counted from another element's or from a metal's Fermi level. Our marks are 25% with nine right signs in ten for each of the first two groups, and 0.5 eV for the third. By those, the first misses. Without GeO₂'s values, whose miss led us to change Ge's PAW file, the first group was 0.29 eV (26.6%) off, and the first misses. 49 more measured values have no calculated one. A measured peak's assignment to a bonding is itself often inferred, and some were measured on another shell, as Ga's and Ge's 3d. Of the shifts in the first two groups, Si's 36 were 0.20 eV (10.8%) off. As a test of the frozen core, HSE06's shifts between gas molecules were set against all-electron ΔSCF in PySCF: Si 2p was, on average over 5 shifts, 0.26 eV (12%) too large. Each value is one atom's, in one small model, and atoms of one bonding differ by a few tenths of an eV in a glass. The core is frozen but for the hole."], "members": [{"member": "a vacancy of N (built at N245), 5.3 Å into the amorphous Si₃N₄ from interface 2: Si233, 1.3 Å from the defect's centre, with bonds to three N and two Si", "HSE06": -1.63, "r²SCAN": -1.69}, {"member": "a vacancy of N (built at N268), 4.0 Å into the amorphous Si₃N₄ from interface 2: Si195, 3.4 Å from the defect's centre, with bonds to four N", "note": "With the defect in charge −1, the stack's own bond N179–H180 has broken.", "HSE06": -0.25, "r²SCAN": -0.26, "PBEsol": -0.26}, {"member": "a vacancy of N (built at N268), 4.0 Å into the amorphous Si₃N₄ from interface 2: Si220, 1.3 Å from the defect's centre, with bonds to three N and one Si", "note": "With the defect in charge −1, the stack's own bond N179–H180 has broken.", "HSE06": -0.55, "r²SCAN": -0.6, "PBEsol": -0.5}]}, {"quantity": "the change that the defect makes in an atom's Si 2p binding energy, in eV, with the defect in charge +1", "methods_and_checks": ["XPS binding energies by ΔSCF in VASP 6.6.1, with plane waves to 420 eV and PAW potentials, in the screened hybrid HSE06, the meta-GGA r²SCAN and the GGA PBEsol, each self-consistent. A binding energy is the total energy with one core electron taken from one atom, less the ground state's, with the atoms held. The valence electrons relax about the hole. The hole is spherical and has no spin, and the other core electrons are frozen, so there are no multiplets, spin–orbit splittings, satellites or widths. The structures were relaxed beforehand in our DFT code's HSE06. The runs have the one k-point (¼, ¼, ¼). The electron leaves the cell, and the hole's periodic images are removed by this study's own solution of Komsa and Pasquarello's model, with the layers' calculated optical permittivities. That leaves a lone hole at its nearest interface, with the thick layer on each side going on for ever, and with any layer of under 8.5 Å between them as it is. No layer has free carriers. The defect has the lowest form that a search found near its site, from starts that were built by rule or proposed by learned potentials. It's named as it was built, and its bonds show what it became. Only a few of the added and near atoms have a hole. Most near ones were picked for a bond to an added atom or for the largest change of their potential in our DFT code, so they aren't typical. Each charge has the spin that a search for lower electronic states found in our DFT code, and keeps it with the hole. Of the charges that stayed at the defect, those given are up to three that HSE06 has lowest as the Fermi level crosses the gap of GaN, with the one at its top, and the neutral one of a bare O vacancy. None under −4 was tried, and those over +4 only for some impurities and added protons. The defect's own images are removed by that model too, with static permittivities, and its cell is lined up with the clean stack at the far atoms. Each binding energy is calculated as a difference from the same line in a gas, and put on an absolute scale by the measured Si 2p at 107.3 eV in SiH₄ (as given in Ozaki, arXiv:1607.05544, 2016). A shift uses no measured value. The valence edge of GaN is its bulk's, at the layer's middle in the clean stack, in each functional's own bands, and a crystal's includes spin–orbit coupling. Its distance from this cell's last filled level is our DFT code's, with r²SCAN's for PBEsol. A measurement from the Fermi level is higher by that level's height over the edge. Against measurements, this study's HSE06 values (r²SCAN's at metals) were off on average by 0.32 eV (28.4%) in 55 shifts of atoms at interfaces or defects (with the right sign in 50 of the 51 of 0.3 eV or more), 0.33 eV (12.1%) in 16 shifts between layers (with the right sign in 16 of the 16 of 0.3 eV or more) and 0.42 eV (42% of a typical shift of 1 eV) in 38 lines counted from another element's or from a metal's Fermi level. Our marks are 25% with nine right signs in ten for each of the first two groups, and 0.5 eV for the third. By those, the first misses. Without GeO₂'s values, whose miss led us to change Ge's PAW file, the first group was 0.29 eV (26.6%) off, and the first misses. 49 more measured values have no calculated one. A measured peak's assignment to a bonding is itself often inferred, and some were measured on another shell, as Ga's and Ge's 3d. Of the shifts in the first two groups, Si's 36 were 0.20 eV (10.8%) off. As a test of the frozen core, HSE06's shifts between gas molecules were set against all-electron ΔSCF in PySCF: Si 2p was, on average over 5 shifts, 0.26 eV (12%) too large. Each value is one atom's, in one small model, and atoms of one bonding differ by a few tenths of an eV in a glass. The core is frozen but for the hole."], "members": [{"member": "a vacancy of N (built at N245), 5.3 Å into the amorphous Si₃N₄ from interface 2: Si233, 1.4 Å from the defect's centre, with bonds to three N and one Si", "note": "With the defect in charge +1, Si233 lies 1.6 Å from its own site in the clean stack; the stack's own bond N175–H176 has broken; 7 bonds beyond the defect's own atoms have formed or broken, so the changes include a rearrangement of the stack.", "HSE06": -0.33, "r²SCAN": -0.39, "PBEsol": -0.34}, {"member": "a vacancy of N (built at N268), 4.0 Å into the amorphous Si₃N₄ from interface 2: Si195, 3.4 Å from the defect's centre, with bonds to four N", "HSE06": 1.06, "r²SCAN": 1.01, "PBEsol": 0.95}, {"member": "a vacancy of N (built at N268), 4.0 Å into the amorphous Si₃N₄ from interface 2: Si220, 1.3 Å from the defect's centre, with bonds to three N and one Si", "HSE06": 0.58, "r²SCAN": 0.5}]}, {"quantity": "the change that the defect makes in an atom's Si 2p binding energy, in eV, with the defect in charge +3", "methods_and_checks": ["XPS binding energies by ΔSCF in VASP 6.6.1, with plane waves to 420 eV and PAW potentials, in the screened hybrid HSE06, the meta-GGA r²SCAN and the GGA PBEsol, each self-consistent. A binding energy is the total energy with one core electron taken from one atom, less the ground state's, with the atoms held. The valence electrons relax about the hole. The hole is spherical and has no spin, and the other core electrons are frozen, so there are no multiplets, spin–orbit splittings, satellites or widths. The structures were relaxed beforehand in our DFT code's HSE06. The runs have the one k-point (¼, ¼, ¼). The electron leaves the cell, and the hole's periodic images are removed by this study's own solution of Komsa and Pasquarello's model, with the layers' calculated optical permittivities. That leaves a lone hole at its nearest interface, with the thick layer on each side going on for ever, and with any layer of under 8.5 Å between them as it is. No layer has free carriers. The defect has the lowest form that a search found near its site, from starts that were built by rule or proposed by learned potentials. It's named as it was built, and its bonds show what it became. Only a few of the added and near atoms have a hole. Most near ones were picked for a bond to an added atom or for the largest change of their potential in our DFT code, so they aren't typical. Each charge has the spin that a search for lower electronic states found in our DFT code, and keeps it with the hole. Of the charges that stayed at the defect, those given are up to three that HSE06 has lowest as the Fermi level crosses the gap of GaN, with the one at its top, and the neutral one of a bare O vacancy. None under −4 was tried, and those over +4 only for some impurities and added protons. The defect's own images are removed by that model too, with static permittivities, and its cell is lined up with the clean stack at the far atoms. Each binding energy is calculated as a difference from the same line in a gas, and put on an absolute scale by the measured Si 2p at 107.3 eV in SiH₄ (as given in Ozaki, arXiv:1607.05544, 2016). A shift uses no measured value. The valence edge of GaN is its bulk's, at the layer's middle in the clean stack, in each functional's own bands, and a crystal's includes spin–orbit coupling. Its distance from this cell's last filled level is our DFT code's, with r²SCAN's for PBEsol. A measurement from the Fermi level is higher by that level's height over the edge. Against measurements, this study's HSE06 values (r²SCAN's at metals) were off on average by 0.32 eV (28.4%) in 55 shifts of atoms at interfaces or defects (with the right sign in 50 of the 51 of 0.3 eV or more), 0.33 eV (12.1%) in 16 shifts between layers (with the right sign in 16 of the 16 of 0.3 eV or more) and 0.42 eV (42% of a typical shift of 1 eV) in 38 lines counted from another element's or from a metal's Fermi level. Our marks are 25% with nine right signs in ten for each of the first two groups, and 0.5 eV for the third. By those, the first misses. Without GeO₂'s values, whose miss led us to change Ge's PAW file, the first group was 0.29 eV (26.6%) off, and the first misses. 49 more measured values have no calculated one. A measured peak's assignment to a bonding is itself often inferred, and some were measured on another shell, as Ga's and Ge's 3d. Of the shifts in the first two groups, Si's 36 were 0.20 eV (10.8%) off. As a test of the frozen core, HSE06's shifts between gas molecules were set against all-electron ΔSCF in PySCF: Si 2p was, on average over 5 shifts, 0.26 eV (12%) too large. Each value is one atom's, in one small model, and atoms of one bonding differ by a few tenths of an eV in a glass. The core is frozen but for the hole."], "members": [{"member": "a vacancy of N (built at N245), 5.3 Å into the amorphous Si₃N₄ from interface 2: Si233, 1.9 Å from the defect's centre, with bonds to three N", "note": "With the defect in charge +3, 5 bonds beyond the defect's own atoms have formed or broken, so the changes include a rearrangement of the stack."}, {"member": "a vacancy of N (built at N268), 4.0 Å into the amorphous Si₃N₄ from interface 2: Si195, 3.4 Å from the defect's centre, with bonds to four N", "HSE06": 1.82, "r²SCAN": 1.76, "PBEsol": 1.67}, {"member": "a vacancy of N (built at N268), 4.0 Å into the amorphous Si₃N₄ from interface 2: Si220, 1.7 Å from the defect's centre, with bonds to four N", "HSE06": 2.2, "r²SCAN": 2.13, "PBEsol": 2.03}]}]}